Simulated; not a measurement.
{"formula": "NbRuGe", "space_group": "Ima2", "property": "relaxed structure and formation energy", "method": {"name": "r²SCAN", "program": "dft", "known_error": "On alloys and other crystals with few anions or none in our tests, it missed measured formation enthalpies by 0.05 eV per atom and volumes by 1.5% on average. Its competing phases and elements may have used any of our builds. Put on one zero, their energies agreed within 0.13 meV per atom in nine of ten, but about one magnetic run in fifty ended in another state."}, "notes": ["A learned potential took the relaxation's first steps, and DFT finished it. No distortion of lower symmetry was looked for, except any that an order of spins or orbitals brings, so the crystal may be unstable against one.", "The hull is built from a list of measured and predicted phases of these elements, in the same method. Most of those were relaxed by a learned potential and then loosely by DFT, which in a few left the potential's cell as it was.", "In our tests the cohesive energies of 22 transition metals missed by 0.4 eV per atom on average, and a compound carries its elements' errors in proportion.", "The states at the Fermi level are averaged over about 0.1 eV.", "A label such as Nb1 counts that element's sites, in the structure's order.", "The formation energy is relative to bcc Nb, hcp Ru and diamond Ge.", "Our list of phases has no other structure of this formula, so none was compared."], "structure": {"cell": {"a": 7.42, "b": 11.278, "c": 6.597}, "sites": [["Nb", "4b", 0.25, 0.0011, 0], ["Nb", "4b", 0.25, 0.23, 0.3498], ["Nb", "4b", 0.25, 0.6922, 0.8832], ["Ru", "4a", 0, 0, 0.3372], ["Ru", "8c", 0.0449, 0.6228, 0.2078], ["Ge", "4b", 0.25, 0.0421, 0.5876], ["Ge", "8c", 0.0051, 0.6669, 0.5822]], "relaxed_in": "r²SCAN", "before_relaxation": {"source": "a calculated one from the Alexandria database", "space_group": "Ima2", "cell": {"a": 7.447, "b": 11.389, "c": 6.655}, "sites": [["Nb", "4b", 0.25, 0.0015, 0], ["Nb", "4b", 0.25, 0.2278, 0.3529], ["Nb", "4b", 0.25, 0.692, 0.8817], ["Ru", "4a", 0, 0, 0.3366], ["Ru", "8c", 0.0444, 0.623, 0.207], ["Ge", "4b", 0.25, 0.0412, 0.5885], ["Ge", "8c", 0.0047, 0.667, 0.5813]]}}, "values": {"formation_energy_eV_per_atom": -0.472, "energy_above_hull_meV_per_atom": 0, "cohesive_energy_eV_per_atom": 6.01, "band_gap_eV": 0.0, "states_at_fermi_level_per_eV_per_atom": 0.6, "unenhanced_sommerfeld_coefficient_mJ_per_K2_per_mol_of_atoms": 1.4, "density_g_per_cm3": 9.62, "volume_Å3_per_atom": 15.33, "magnetic_order": "none", "dimensions_of_bonding": 3, "is_polar": true, "nearest_neighbours_Å": {"Ru–Ge": 2.5, "Nb–Ge": 2.64}, "neighbours": {"Nb1": "5 Ge (2 at 2.68, 2 at 2.72 and 1 at 2.76 Å), 6 Ru (2 at 2.83, 2 at 2.90 and 2 at 3.22 Å) and 3 Nb (1 at 3.19, 1 at 3.34 and 1 at 3.46 Å)", "Nb2": "6 Ge (5 at 2.64 to 2.70 and 1 at 3.10 Å), 6 Ru (2 at 2.90, 2 at 3.19 and 2 at 3.44 Å) and 4 Nb (1 at 3.19, 2 at 3.33 and 1 at 3.46 Å)", "Nb3": "5 Ge (2 at 2.71, 2 at 2.75 and 1 at 2.97 Å), 6 Ru (2 at 2.74, 2 at 2.83 and 2 at 2.87 Å) and 1 Nb at 3.34 Å", "Ru1": "4 Ge at 2.53 Å, 2 Ru at 2.83 Å and 6 Nb (2 at 2.87, 2 at 2.90 and 2 at 3.19 Å)", "Ru2": "4 Ge (1 at 2.50, 2 at 2.53 and 1 at 2.54 Å), 5 Nb at 2.74 to 3.22 Å and 3 Ru (1 at 2.83, 1 at 2.85 and 1 at 3.04 Å)", "Ge1": "6 Ru (2 at 2.50 and 4 at 2.53 Å) and 4 Nb at 2.64 to 3.10 Å", "Ge2": "3 Ru (2 at 2.53 and 1 at 2.54 Å) and 6 Nb at 2.68 to 2.75 Å"}, "shortest_distances_of_other_pairs_Å": {"Ge–Ge": 3.63}, "lowest_mixture_of_other_formulas": [{"formula": "Nb2Ru3Ge2", "space_group": "R3m", "share_of_atoms": 0.694, "formation_energy_eV_per_atom": -0.464, "structure_is_from": "OQMD"}, {"formula": "Nb5Ge3", "space_group": "I4/mcm", "share_of_atoms": 0.216, "formation_energy_eV_per_atom": -0.555, "structure_is_from": "Alexandria"}, {"formula": "Ru2Ge3", "space_group": "Pbcn", "share_of_atoms": 0.09, "formation_energy_eV_per_atom": -0.326, "structure_is_from": "the Materials Project"}], "energy_above_that_mixture_meV_per_atom": -1}, "notes_on_the_results": {"notes": ["The relaxed crystal is itself among the listed phases, one built by analogy with a form of NbRuSi.", "No lower state came from starting with parallel or opposed spins."]}, "run_times": {"relaxation_and_ground_state": ["The learned potential PET-MAD, first guess at the structure, which DFT may not use (18 atoms): 14 s on 4 vCPUs (Intel Xeon).", "r²SCAN single point, 2 runs (18 atoms): 30 s (128 k-points, light settings) and 34 s (32 k-points, spin-polarised) on 4 vCPUs (AMD EPYC).", "r²SCAN single point, 9 runs: from 21 s (18 atoms, 128 k-points, spin-polarised, light settings) to 79 s (36 atoms, 64 k-points, spin-polarised, light settings) on 16 vCPUs, summing to 6.6 min.", "r²SCAN relaxation (18 atoms, 144 k-points, 6 steps): 28 s on 16 vCPUs (Intel Xeon).", "r²SCAN single point with band energies (18 atoms, 180 k-points, bands at 141 k-points): 33 s on 16 vCPUs (AMD EPYC).", "Together these used 2.1 vCPU-hours."]}}